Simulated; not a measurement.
{"formula": "ZnAlAsS", "space_group": "R3m", "property": "infrared spectrum", "method": {"name": "r²SCAN, from the harmonic vibrations at Γ and the Born charges", "program": "dft", "known_error": "In our tests of r²SCAN on 200 measured infrared and Raman lines of 41 crystals, half of the frequencies were within 1.6% and nine in ten within 7%, soft ones worst, but no intensity was compared with a measurement."}, "notes": ["By symmetry, the optical modes are 3A1 + 3E, seen in both Raman and infrared spectra.", "The lines are at their harmonic, transverse frequencies. Stability away from Γ wasn't calculated. Intensities are areas, averaged over directions and for a mole of the formula as it's written. A relative one has the largest as 100. Brackets give the direction of the field that is absorbed. Only the main shares of the kinetic energy are given. A line with no motion named may still stretch bonds.", "The remaining notes are on the crystal's structure and ground state.", "The gap in r²SCAN is typically 20 to 30% too narrow, by our tests."], "values": {"infrared_active_lines": 6, "strongest_line_cm-1": 382, "its_intensity_km_per_mol": 522, "total_intensity_km_per_mol": 1384, "highest_polar_longitudinal_frequency_cm-1": 454, "lines": [{"frequency_cm-1": 74, "symmetry": "E (⊥ c)", "relative_intensity": 0, "raman_active": true, "kinetic_energy": "Zn 43%, As 36%"}, {"frequency_cm-1": 227, "symmetry": "A1 (∥ c)", "relative_intensity": 22, "raman_active": true, "kinetic_energy": "Zn 67%"}, {"frequency_cm-1": 233, "symmetry": "E (⊥ c)", "relative_intensity": 65, "raman_active": true, "kinetic_energy": "S 75%, Zn 24%"}, {"frequency_cm-1": 265, "symmetry": "A1 (∥ c)", "relative_intensity": 0, "raman_active": true, "kinetic_energy": "As 48%, S 38%"}, {"frequency_cm-1": 382, "symmetry": "E (⊥ c)", "relative_intensity": 100, "raman_active": true, "kinetic_energy": "Al 75%, As 25%", "motion": "stretches Al–As"}, {"frequency_cm-1": 410, "symmetry": "A1 (∥ c)", "relative_intensity": 77, "raman_active": true, "kinetic_energy": "Al 66%, S 33%", "motion": "stretches Al–S"}]}, "structure": {"cell": {"a": 3.932, "c": 19.067}, "sites": [["Zn", "3a", 0, 0, 0], ["Al", "3a", 0, 0, 0.4972], ["As", "3a", 0, 0, 0.8733], ["S", "3a", 0, 0, 0.3762]], "relaxed_in": "r²SCAN", "starting_structure": "a calculated one from the Alexandria database"}, "ground_state": {"method": "r²SCAN", "program": "dft", "energy_above_hull_meV_per_atom": 3, "magnetic_order": "none"}, "notes_on_the_results": {"notes": ["The Born charges, as means over directions and each element's atoms, are 2.02 for Zn, 2.26 for Al, −1.97 for As and −2.31 for S."]}, "run_times": {"this_property": ["r²SCAN DFPT Γ-point phonons, permittivity and Born charges with their ground state (4 atoms, 196 k-points, 1,344-point k-mesh for the field's response in a reduced basis): 3.7 min on 4 vCPUs (AMD EPYC)."]}}